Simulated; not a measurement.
{"formula": "NbS2Cl2", "space_group": "C2/m", "property": "the gap and the moments in a hybrid functional", "method": {"name": "a hybrid functional, starting from the crystal as relaxed in r²SCAN+rVV10", "program": "dft", "settings": {"hybrid": "B3LYP"}, "run_in": "B3LYP", "as_run": ["The DFT code calculated the crystal as relaxed in r²SCAN+rVV10, with no atom moved, in B3LYP, which has 20% exact exchange at every range, with parameters fitted to molecules."], "in_general": "Bands and any moments are made self-consistent in the hybrid from the ground state's magnetic order, with atoms held and without spin–orbit coupling. The less a crystal screens, the more exact exchange it needs. In our tests against 125 nonmagnetic solids' measured gaps, HSE06 was mostly nearer where PBE0 gave under 5 eV, which averaged 0.5 too wide. PBE0 was nearer above. Beyond 6.5 eV both fell short. The DFT code gives the levels and the moments, and our own scripts find the band edges among them."}, "notes": ["The DFT code calculated the crystal as relaxed in r²SCAN+rVV10, with no atom moved, in B3LYP, which has 20% exact exchange at every range, with parameters fitted to molecules."], "structure": {"cell": {"a": 6.258, "b": 11.107, "c": 6.666, "beta": 110.84}, "sites": [["Nb", "4g", 0, 0.129, 0], ["S", "4i", 0.1513, 0, 0.326], ["S", "4i", 0.3448, 0, 0.1413], ["Cl", "8j", 0.2235, 0.2075, 0.769]], "relaxed_in": "r²SCAN+rVV10", "starting_structure": "a measured one from the Crystallography Open Database"}, "values": {"band_gap_by_B3LYP_in_eV": 2.82}, "notes_on_the_results": {"notes": ["Band gap (B3LYP): 2.82 eV, direct, at the zone-boundary point k = (0, 1, 0.5). r²SCAN+rVV10's own gap is 1.64 eV, and direct. Here k is in the reciprocal axes of the conventional cell."]}, "run_times": {"this_calculation": ["B3LYP single point with band energies (10 atoms, 45 k-points, bands at 5 k-points): 20 s on 16 vCPUs (Intel Xeon)."]}}